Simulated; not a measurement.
{"formula": "SrGa2Te4", "space_group": "Cccm", "property": "surface energy and band edges", "of": {"face": "(0 1 1)", "termination": "2 Te, with SrGa2 at 1.44 Å beneath it as cut"}, "method": {"name": "r²SCAN+rVV10 on a slab, with HSE06 for the band edges that are marked so", "program": "dft", "known_error": "In our tests on ten faces, ionisation energies were on average 0.4 eV off in HSE06 and 0.8 in r²SCAN, and up to 1.1 and 1.7 too low (MgO), and seven faces' affinities 0.3 and 0.4 eV off on average, and up to 0.9 and 1.2; the surface energy is untested."}, "notes": ["The cut breaks 7.2 Sr–Te (3.45 to 3.48 Å) bonds per nm², for the two new faces together.", "The slab is bare and stoichiometric. A learned potential (PET-OMat) chose its cut and starting positions, from which r²SCAN+rVV10 relaxed it, with its middle held. A reconstruction may have been missed.", "The remaining notes are on the crystal's structure and ground state.", "Without spin–orbit coupling, a narrow gap in r²SCAN+rVV10 of a compound of Sb, Te, Hg or Tl can be too wide as well as too narrow.", "With spin–orbit coupling a gap in r²SCAN+rVV10 is usually too narrow, so it needn't be nearer the real one than the gap without."], "caution": "The crystal's structure or ground state is in some doubt; see the notes after the results.", "structure": {"cell": {"a": 6.727, "b": 11.659, "c": 11.711}, "sites": [["Sr", "4a", 0, 0, 0.25], ["Ga", "8l", 0.0012, 0.2582, 0], ["Te", "8k", 0.25, 0.25, 0.1739], ["Te", "8l", 0.2377, 0.9236, 0]], "relaxed_in": "r²SCAN+rVV10", "starting_structure": "a measured one from the Crystallography Open Database", "slab": {"atoms": 70, "thickness_A": 20.7, "surface_cell": {"a": 6.73, "b": 16.53, "gamma": 90.0}}}, "values": {"surface_energy_J_per_m2": 0.33, "ionisation_energy_eV": 5.58, "electron_affinity_eV": 4.91, "ionisation_energy_hse06_eV": 5.77, "electron_affinity_hse06_eV": 4.7, "gap_at_face_eV": 0.67, "tensile_surface_stress_averaged_over_directions_N_per_m": 0.6, "outer_atoms_move_out_from_slab_middle_A": {"Te": 0.11}}, "ground_state": {"method": "r²SCAN+rVV10", "program": "dft", "energy_above_hull_meV_per_atom": 0, "magnetic_order": "none"}, "notes_on_the_results": {"notes": ["The values leave out spin–orbit coupling, which takes the crystal's gap from 0.67 to 0.50 eV, and can move both band edges.", "The remaining notes are on the crystal's structure and ground state.", "Learned potentials relaxed some other structures of this formula and put them higher, and DFT didn't calculate them, so one may still be lower."]}, "run_times": {"this_property": ["The learned potential PET-OMat, first guess at the structure, which DFT may not use (14 atoms): 7 s on 4 vCPUs (Intel Xeon).", "The learned potential PET-OMat, screening and relaxations of candidate slabs, 3 runs (at most 128 atoms): from 34 s (1 face) to 6.4 min (12 faces) on 16 vCPUs (AMD EPYC), summing to 8.0 min.", "r²SCAN+rVV10 relaxation in a fixed cell, 6 runs (cell with vacuum): from 30 s (28 atoms, 8 k-points, 6 steps) to 4.0 min (70 atoms, 8 k-points, 4 steps) on 16 vCPUs, summing to 11 min.", "r²SCAN+rVV10 single point, 12 runs: from 14 s (28 atoms, 6 k-points, cell with vacuum) to 1.7 min (84 atoms, 9 k-points, cell with vacuum) on 16 vCPUs (AMD EPYC), summing to 9.8 min.", "r²SCAN+rVV10 single point (14 atoms, 90 k-points): 47 s on 4 vCPUs (AMD EPYC).", "r²SCAN+rVV10 single point with band energies, 3 runs (cell with vacuum): from 2.0 min (56 atoms, 15 k-points, bands at 17 k-points) to 3.6 min (84 atoms, 9 k-points, bands at 12 k-points) on 16 vCPUs (AMD EPYC), summing to 9.0 min.", "r²SCAN+rVV10 single point with band energies, 2 runs (14 atoms, bands at 1 k-point): 16 s (32 k-points) and 22 s (75 k-points) on 4 vCPUs (AMD EPYC).", "HSE06 single point with band energies (14 atoms, 32 k-points, bands at 1 k-point): 19 s on 32 vCPUs (AMD EPYC).", "HSE06 single point, 2 runs (cell with vacuum): 14 min (42 atoms, 3 k-points) and 1.8 h (56 atoms, 4 k-points) on 32 vCPUs.", "HSE06 single point (28 atoms, 6 k-points, cell with vacuum): 21 min on 16 vCPUs (AMD EPYC).", "Together these used 82 vCPU-hours.", "These runs were for 3 cuts of its faces together."]}}